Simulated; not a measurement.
{"property": "binding of a point defect to a dislocation", "host": "GaAs", "host_structure": "zinc-blende", "dislocation": "perfect screw dislocation", "burgers_vector": "1/2⟨110⟩, 4.01 Å long", "line": "⟨110⟩", "form": "glide set, reconstructed with a double period, which in r²SCAN lies 0.04 eV/Å above the lowest form found", "defect": "As in place of Ga", "series": ["Substitutes for Ga, and its vacancy, at the perfect screw dislocation (glide set) in GaAs, by defect", "As in place of Ga at the dislocations of GaAs, by dislocation"], "definition": "The defect's energy in the perfect crystal less that at its best place found at the core, each over the same cell without it, so that a positive value means attraction. The defect is defined by the atoms added and removed, and may take any shape. The main value has the Fermi level at the middle of each method's own gap, and on each side the charge that HSE06 makes stable there, among those found. The cores' own bands keep their filling.", "cell": "A periodic cell of 576 atoms, 16.0 Å long along the line, has two straight dislocations of opposite sign. Each lies 20 Å from the nearest other, and the cell was strained to cancel its mean stress, except along the line. They were begun undissociated, and the cell is too small for widely split partials. One dislocation takes the defect.", "method": "Plane-wave PAW DFT in our DFT code, at 0 K, with no vibrations or spin–orbit coupling. Every run has a cutoff of 330 eV (the middle of its fade, and below the program's default for many elements), with our DFT code's larger frozen core for As, and Gaussian smearing of 0.01 eV. r²SCAN relaxed the structures, at its own lattice. The values in HSE06 and a dielectric-dependent r²SCAN hybrid (8.6% exact exchange, which is 1/ε∞ in r²SCAN) are single points on those. Each supercell's energy follows our DFT code's search for lower electronic states, magnetic ones included. The reference is a perfect supercell of 576 atoms with the same length along the line. Forces are under 0.02 eV/Å, at the k-point (¼, ¼, ¼). Charged cells have Kumagai and Oba's correction, with r²SCAN's static permittivity (a mean of 13.7), and the two cells are aligned by the potential at the atoms farthest from the cores. A charge counts only where our own test finds its carriers bound to the defect, and not spread through the cell or along a core. A carrier that only a hybrid's own relaxation would trap is missed.", "search": "At the core the learned potential PET-MAD made 63 relaxations, from unlike sites and from random leaps. At each charge of the main search another learned potential relaxed 43 starts. DFT relaxed 32 structures: the lowest of those and some sites picked for their strain or bonding, and at other charges its own lowest and some with a bond opened. The perfect crystal was searched likewise, with 15 in DFT.", "known_errors": "This kind of calculation missed its small check against measurements. In Si, r²SCAN binds neutral O 44% and neutral B 90% more strongly than measured, and neutral Au 53% more weakly, though measurements average over sites. A weaker check of sites, mostly against images of nitride alloys, passed with 9 of 10: in eight cases in GaN, AlN and diamond (four from one experiment) r²SCAN puts the solute on the observed side of the core, as its size alone would, and in GaN it picks the dislocation that gathers more Al, but not the one that gathers more Mg. Binding energies in other hosts, and the charge levels, are unchecked. In 15 repeats, a cell with 1.8 times the atoms changed r²SCAN's binding by 0.025 eV (3%) on average, and by up to 0.08 eV (20%) for a charged dopant in GaAs. In 5, a longer line changed it by 0.016 eV (1%) on average. In 29 random cases, two searches from different seeds, one twice as wide and neither with exchanges of atoms, gave main values within 0.05 eV in 25. For a vacancy and an interstitial in SiC they differed by 0.6 and 0.7 eV (19 and 66%). In 6 cases the energy at some charge differed by over 0.1 eV, so the other charges and the levels are less sure. On 67 bindings in 14 semiconductors, r²SCAN in VASP differed by 0.024 eV (2%) on average, and at most by 0.18 eV (43%), for Cu in InP. That leaves out five in which VASP ended in another spin state, and those in which it gave no value. In 58 tests of r²SCAN, PBEsol and RPBE on small cells, these settings gave forces within 0.5% of those at 600 eV with the default cores.", "charge": {"at_the_core": 0, "in_the_perfect_crystal": 1}, "binding_energy_eV": {"r²SCAN": 1.32, "HSE06": 1.35, "dielectric-dependent r²SCAN hybrid": 1.35}, "agreement": "All find attraction. They span 0.03 eV, or 2% of their mean size.", "by_charge": {"+2": {"r²SCAN at the core": "3 As at 2.43–2.47 Å, 0.0 μB", "r²SCAN in the perfect crystal": "4 As at 2.49 Å, 0.0 μB", "binding_eV": {"r²SCAN": 1.26, "HSE06": 1.29}}, "+1": {"r²SCAN at the core": "3 As + 1 Ga at 2.44–2.89 Å, 1.0 μB", "r²SCAN in the perfect crystal": "4 As at 2.55–2.56 Å, 1.0 μB", "binding_eV": {"r²SCAN": 1.22, "HSE06": 1.25}}, "0": {"r²SCAN at the core": "3 As + 1 Ga at 2.45–2.66 Å, 0.0 μB", "r²SCAN in the perfect crystal": "4 As at 2.60–2.61 Å, 0.0 μB", "binding_eV": {"r²SCAN": 1.45, "HSE06": 1.53}}, "−1": {"r²SCAN at the core": "2 As + 1 Ga at 2.44–2.49 Å, 1.0 μB", "r²SCAN in the perfect crystal": "3 As at 2.51–2.53 Å, 1.0 μB, and metastable, as freeing carriers to a band gains 0.60 eV"}, "−2": {"r²SCAN at the core": "2 As + 1 Ga at 2.42–2.47 Å, 0.0 μB", "r²SCAN in the perfect crystal": "4 As at 2.53–3.12 Å, 0.0 μB, and metastable, as freeing carriers to a band gains 1.17 eV"}}, "charge_levels": {"about": "Transitions between the charges that count, in eV above the perfect crystal's valence edge, so with no shallow, hydrogen-like ones. HSE06 has only the charges that r²SCAN makes stable in or near its gap, at the core or in the crystal. The core's are given only within the window in which the clean core stays neutral, as judged by the clean array's bands and by opening a bond to trap two carriers. Here it's narrowed by a deeper trap, which separate runs found by relaxing a guest's charged form without the guest.", "r²SCAN": {"crystal's_gap": 0.96, "in_the_perfect_crystal": {"+2/+1": 0.22, "+1/0": 0.61}, "window": [0.14, 0.79], "at_the_core": {"+2/+1": 0.26, "+1/0": 0.37, "0/−2": 0.67}, "binding_eV_with_the_Fermi_level_at_the_window's_ends": [1.26, 1.68]}, "HSE06": {"crystal's_gap": 1.36, "in_the_perfect_crystal": {"+2/+1": 0.5, "+1/0": 0.86}, "window": [0.17, 1.1], "at_the_core": {"+2/+1": 0.54, "+1/0": 0.58, "0/−2": 0.91}, "binding_eV_with_the_Fermi_level_at_the_window's_ends": [1.29, 1.91]}}, "by_place": {"about": "r²SCAN's binding at each unlike place that it relaxed, with the charge 0 there and in the perfect crystal.", "columns": ["x from the core's middle (Å)", "y", "the clean site's volume (% over the crystal's)", "nearest atoms", "binding (eV)"], "rows": [[-1.0, 0.7, 5.3, "3 As + 1 Ga at 2.45–2.66 Å", 1.45], [-1.0, 0.7, 5.5, "3 As + 1 Ga at 2.45–2.66 Å", 1.45], [1.2, 3.9, 2.4, "4 As at 2.45–3.00 Å", 1.31], [-3.2, -2.5, 2.5, "4 As at 2.46–3.02 Å", 1.28], [0.6, -2.6, 5.7, "4 As at 2.50–2.70 Å", 1.04], [-1.0, -0.5, 5.3, "2 As + 1 Ga at 2.43–2.54 Å", 0.98], [-4.4, 0.8, -3.1, "4 As at 2.47–2.68 Å", 0.65], [9.8, -9.3, 0.2, "4 As at 2.59–2.62 Å", 0.04, "between the dislocations"]]}, "structures_in_r²SCAN": {"about": "Of the main states. Atoms are given in Å from the guest, with z along the line, and at the core y normal to {111}. The crystal's nearest neighbours are 2.45 Å apart. A Löwdin charge depends on its basis, and suits only a comparison of the two places.", "clean_core": {"period_ang": 8.02, "in_8.02_ang_of_line": {"rings_of_3_4_5_or_7_atoms": {"5": 4, "7": 8}, "atoms_without_their_four_usual_neighbours": {"As bonded to 1 As and 3 Ga": 2, "Ga bonded to 3 As and 1 Ga": 2}}, "shortest_and_longest_bonds_ang": {"Ga–As": [2.39, 2.62], "As–As": [2.59, 2.59], "Ga–Ga": [2.61, 2.61]}, "least_and_greatest_bond_angle_deg": [91, 127]}, "at_the_core": {"ang_from_the_core's_middle": 1.2, "clean_site's_Voronoi_volume_percent_over_the_crystal's": 5.3, "clean_site's_neighbours": {"As": 3, "Ga": 1}, "electron's_potential_energy_at_the_clean_site_over_the_far_atoms'_eV": 0.24, "nearest_atoms": "3 As + 1 Ga at 2.45–2.66 Å", "ang_off_its_site": 0.28, "host_atoms_that_moved_over_0.3_bonds": 0, "Lowdin_charge_e": 0.17, "moment_added_to_the_cell_muB": 0.0, "atoms": ["As 0.00 0.00 0.00", "As -2.20 -0.93 -0.55", "As 1.44 -0.93 -1.82", "As 0.05 2.30 -1.11", "Ga -0.18 0.14 2.65", "Ga -1.16 3.28 0.83", "Ga 3.61 -0.30 -0.71", "Ga -3.47 -0.12 1.37", "As 0.08 2.53 2.77", "Ga -1.99 -3.40 -0.08", "Ga 1.50 -3.39 -1.52", "As -2.24 -0.93 3.38", "As 3.63 2.13 0.07", "As 1.60 -1.15 3.73", "Ga -3.23 -0.08 -2.76", "Ga 2.42 3.01 -1.79", "As -3.43 2.34 1.05"]}, "in_the_perfect_crystal": {"nearest_atoms": "4 As at 2.55–2.56 Å", "ang_off_its_site": 0.0, "host_atoms_that_moved_over_0.3_bonds": 0, "Lowdin_charge_e": 0.22, "moment_added_to_the_cell_muB": 1.0, "guest's_Hirshfeld_moment_muB": 0.07, "charge_correction_eV": 0.05, "atoms": ["As 0.00 0.00 0.00", "As 0.00 2.55 0.00", "As 1.21 -0.85 2.08", "As 1.21 -0.85 -2.08", "As -2.41 -0.85 0.00", "Ga -0.02 0.02 4.04", "Ga -0.02 0.02 -4.05", "Ga -1.18 3.29 -2.04", "Ga -1.18 3.29 2.04", "Ga 1.16 -3.32 2.00", "Ga 1.16 -3.32 -2.00", "Ga -2.31 -3.32 0.00", "Ga -3.50 0.02 2.04", "Ga -3.50 0.02 -2.04", "Ga 2.36 3.29 0.00", "Ga 3.52 0.02 -2.00", "Ga 3.52 0.02 2.00"]}}, "run_times": ["r²SCAN relaxation of the host alone in the dipole's cell, with a search for lower electronic states, in our DFT code (576 atoms): 50 s on one H100.", "a search of a defect's sites and shapes, with the learned potential PET-MAD, 2 runs (576 atoms): 139 to 210 s each on 16 vCPUs (Intel Xeon).", "r²SCAN relaxation of the defect in the dipole's cell, with a search for lower electronic states, in our DFT code, 32 runs (576 atoms): 49 to 140 s each on one H100.", "relaxations with a learned potential, and not DFT, 10 runs (576 atoms): 4 to 11 s each on one shared H100.", "r²SCAN relaxation of the host after the guest has left, in the dipole's cell, with a search for lower electronic states, in our DFT code (576 atoms): 52 s on one H100.", "HSE06 single point of the defect in the dipole's cell, with a search for lower electronic states, in our DFT code, 4 runs (576 atoms): 97 to 107 s each on one H100.", "HSE06 single point of the host alone in the dipole's cell, with a search for lower electronic states, in our DFT code (576 atoms): 85 s on one H200.", "r²SCAN relaxation of carriers that the clean core traps, in the dipole's cell, with a search for lower electronic states, in our DFT code, 3 runs (576 atoms): 52 to 392 s each on one H200.", "HSE06 single point of carriers that the clean core traps, in the dipole's cell, with a search for lower electronic states, in our DFT code, 2 runs (576 atoms): 87 to 94 s each on one H200.", "r²SCAN relaxation of carriers that the clean core traps, in the dipole's cell, with a search for lower electronic states, in our DFT code (576 atoms): 57 s on one H100.", "dielectric-dependent r²SCAN hybrid single point of the defect in the dipole's cell, with a search for lower electronic states, in our DFT code (576 atoms): 128 s on one H100.", "dielectric-dependent r²SCAN hybrid single point of the host alone in the dipole's cell, with a search for lower electronic states, in our DFT code (576 atoms): 117 s on one H200.", "r²SCAN relaxation of the host alone in the perfect supercell, with a search for lower electronic states, in our DFT code (576 atoms): 41 s on one H100.", "r²SCAN relaxation of the defect in the perfect supercell, with a search for lower electronic states, in our DFT code, 15 runs (576 atoms): 45 to 145 s each on one H100.", "HSE06 single point of the defect in the perfect supercell, with a search for lower electronic states, in our DFT code, 3 runs (576 atoms): 94 to 108 s each on one H100.", "HSE06 single point of the host alone in the perfect supercell, with a search for lower electronic states, in our DFT code (576 atoms): 87 s on one H200.", "dielectric-dependent r²SCAN hybrid single point of the defect in the perfect supercell, with a search for lower electronic states, in our DFT code (576 atoms): 126 s on one H100.", "dielectric-dependent r²SCAN hybrid single point of the host alone in the perfect supercell, with a search for lower electronic states, in our DFT code (576 atoms): 114 s on one H200."]}